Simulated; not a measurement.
{"formula": "Bi2IrO6", "space_group": "Pc", "property": "lattice thermal conductivity", "of": {"temperature_K": 600}, "method": {"name": "the phonons' Boltzmann equation with three-phonon, four-phonon and isotope scattering but none by electrons or spins, and wave-like tunnelling between branches, on forces from r²SCAN", "program": "The DFT code, phono3py 4.13 and FourPhonon 1.3, with our own scripts for the force constants", "known_error": "In our tests near 300 K, some in PBEsol, crystals that were too anharmonic for this method or had imaginary modes came out at 0.3 to 4 times the measured value."}, "notes": ["The crystal is taken as perfectly ordered, and any mixing of its elements on one kind of site, as in a solid solution, would usually lower the conductivity, and greatly if their masses differ widely.", "The forces are those of the antiferromagnetic state that was calculated, at 0 K. Heat that the spins carry is left out, and so is their scattering of phonons. That scattering would lower the lattice's part, above all where the spins are disordered. In r²SCAN the crystal has no gap, or one of under 0.1 eV. Heat that electrons carry, which is most of a good metal's, is left out, and so is their scattering of phonons. In our test, InAs, InSb and black phosphorus, whose calculated gaps are under 0.1 eV, came within 13% of their measured conductivities. Cu, TiC and θ-TaN came within 15% of the lattice's part in published calculations that have that scattering, but W was 4 times as high. Al was about 2 to 3.5 times as high as published even without it. TiN, HfN, TaC and NbC, which were checked for their high values, were 4 to 9 times as high as published lattice parts.", "An element's sites are numbered in the order in which the structure lists them.", "The supercells' electrons are smeared by 0.2 eV, which weakens any anomaly that comes from the Fermi surface.", "Wavevectors q are in the reciprocal axes of the conventional cell.", "The vibrations are calculated without spin–orbit coupling, which can shift them with such heavy atoms.", "The remaining notes are on the crystal's structure and ground state.", "Without a U, r²SCAN can turn an insulating oxide or halide with moments into a metal.", "The magnetic orders were compared without spin–orbit coupling, which is strong on Ir, and can change which is lowest.", "r²SCAN can give a metal moments that are too large, or that the real one lacks, and can choose the wrong order."], "caution": "Some of these results are doubtful; see the notes after them.", "structure": {"cell": {"a": 8.783, "b": 5.273, "c": 5.273, "beta": 106.88}, "sites": [["Bi", "2a", 0, 0.2373, 0], ["Bi", "2a", 0.3157, 0.2637, 0.6532], ["Ir", "2a", 0.6539, 0.2494, 0.2643], ["O", "2a", 0.1525, 0.0076, 0.8086], ["O", "2a", 0.159, 0.4916, 0.3129], ["O", "2a", 0.4325, 0.3274, 0.1432], ["O", "2a", 0.6019, 0.0486, 0.5361], ["O", "2a", 0.6997, 0.4483, 0.9863], ["O", "2a", 0.874, 0.1717, 0.3788]], "relaxed_in": "r²SCAN", "starting_structure": "a guess, made by putting other elements into another crystal's structure, and relaxing or resizing it with learned potentials"}, "values": {"conductivity_W_per_m_K": null}, "ground_state": {"method": "r²SCAN", "program": "dft", "energy_above_hull_meV_per_atom": 16, "magnetic_order": "antiferromagnetic"}, "notes_on_the_results": {"notes": ["The conductivity isn't settled, since at 600 K the calculated widths of its phonons are on average 9.5% of their frequencies, and we trust this perturbation theory only up to 8%. The fitted force constants give no imaginary phonon.", "The solution itself came to 1.36 W/(m K), as a mean over directions. That and the figures below may be far off, and count as no values. In our tests, crystals that were too anharmonic mostly came out at 0.4 to 0.9 times their measured conductivities, but CuI at 4 times. The force constants were fitted to the forces in 136 randomly displaced supercells, without the long-range forces of Born charges, which need a gap.", "By direction, the solution came to 0.79 W/(m K) along a, 1.60 along b and 1.77 along c, and its principal values are 0.70, 1.60 and 1.77. The lowest lies along the normal to b and c.", "The heat capacity is 3.01 MJ/(m³ K). In displacements as large as classical thermal motion's, the cubic forces are 21% of the harmonic ones. The strongest bonds set that figure, which says little of a loosely held atom. Over all the modes, most of which carry little heat, the phonons' widths are on average 9.5% of their frequencies. Four-phonon collisions make 16% of the scattering of those that carry the heat.", "Half of the heat is carried by phonons below 76 cm⁻¹, and nine tenths below 449, in a spectrum that reaches 704. Half is carried by free paths of over 1.2 nm, in modes that hold 4.6% of the heat capacity. Half is carried by phonons that are faster than 1.9 km/s, and half by those that live longer than 0.95 ps. These medians follow whichever modes still carry the heat, so more scattering can raise them. Those figures are of the mean over directions. In the worst one, half of the heat is carried by modes that hold 0.32% of the heat capacity, and the carriers' velocities have a median component that way of 1.1 km/s, and their lifetimes a median of 2.7 ps. In the best, those are 3.1%, 1.6 km/s and 0.79 ps.", "By frequency, in steps of 100 cm⁻¹ from zero, the shares of the heat are 57, 14, 6, 9, 9 and 3%, with 2% above 600. By branch, counted from the lowest at each wavevector, the first 6 carry 14, 22, 11, 3, 1 and 1%, and the other 48 together 50%.", "These are the 8 modes with the largest shares of the heat on this mesh of 405 wavevectors, each with its number of equivalent wavevectors, its frequency, speed and lifetime, and their joint share: branch 2 at q = (0, 0, 1/9), ×2, 23 cm⁻¹, 2.8 km/s, 16 ps, 2.9%; branch 2 at q = (0, 1/9, 1/9), ×4, 26 cm⁻¹, 2.4 km/s, 10 ps, 2.3%; branch 1 at q = (0, 1/9, 0), ×2, 19 cm⁻¹, 2.5 km/s, 14 ps, 2.1%; branch 2 at q = (1/5, 0, 0), ×2, 21 cm⁻¹, 2.4 km/s, 14 ps, 2.1%; branch 3 at q = (0, 1/9, 0), ×2, 28 cm⁻¹, 3.4 km/s, 6.8 ps, 1.8%; branch 2 at q = (1/5, 0, −1/9), ×2, 27 cm⁻¹, 2.5 km/s, 8.9 ps, 1.4%; branch 2 at q = (1/5, 1/9, −1/9), ×4, 27 cm⁻¹, 2.2 km/s, 6.2 ps, 1.2%; branch 3 at q = (0, 0, 1/9), ×2, 26 cm⁻¹, 3.4 km/s, 3.9 ps, 1.0%. The modes nearest Γ also stand for the longer waves that the mesh misses, so their shares, and those of the lowest frequencies, depend on the mesh. The four-phonon rates are sampled at random, so the lifetime and share of a mode that is scattered mostly that way can be far off.", "It would be 11% higher without four-phonon scattering, the same with one isotope of each element, and 1% lower by relaxation times, which treat every collision as resisting the flow. Tunnelling between modes gives 50% of it, or 0.68 W/(m K), which is left out of the shares of the heat above. Our own correction for the longest sound waves, which phono3py's mesh samples poorly, gives 5% of the conductivity. In grains of 100 nm, whose walls scatter every phonon, it is 1.31 W/(m K), or 96% as much. That includes 0.68 W/(m K) of tunnelling, which was calculated again with the walls' scattering added to the modes' widths. Of the heat in those grains, tunnelling aside, half is carried below 89 cm⁻¹ and nine tenths below 451, and the lowest three branches carry 43%. With tunnelling, the conductivity within such a grain is 0.76 W/(m K) along a, 1.56 along b and 1.71 along c. Tunnelling isn't calculated again for the mean values without four-phonon scattering and with one isotope of each element, but is held at 0.68 W/(m K).", "By the fitted force constants, the lowest optical mode at Γ is 42 cm⁻¹, moving the atoms mostly along c, with 49% of its kinetic energy on Ir, 36% on Bi (18% on Bi1 and 18% on Bi2) and 16% on O; and the lowest mode of the waves that double the cell, at q = (1/2, 0, 0), is 24 cm⁻¹, moving the atoms mostly along c, with 82% of its kinetic energy on Bi (44% on Bi1 and 38% on Bi2) and 10% on Ir. Under 40 cm⁻¹ the fit can be off by tens of cm⁻¹, and can hide a weak instability. A mode can be low because its atoms are heavy, so these shares needn't show which atom is held most loosely.", "At 600 K its phonons are strongly damped. Heat then also shifts their frequencies, which is left out, and can change the value by a third or more.", "A separate calculation of its harmonic spectrum, by frozen waves, found no imaginary mode at its own wavevectors.", "The remaining notes are on the crystal's structure and ground state.", "Learned potentials relaxed some other structures of this formula and put them higher, and DFT didn't calculate them, so one may still be lower.", "Spin–orbit coupling takes the ground state's density of states at the Fermi level from 0.07 to 0.17 per eV per atom."]}, "run_times": {"this_property": ["Drawing of randomly displaced supercells: 4 s on 4 vCPUs (AMD EPYC).", "r²SCAN single point, 146 runs (spin-polarised): from 51 s (54 atoms, 30 k-points) to 5.9 min (90 atoms, 30 k-points) on 16 vCPUs (AMD EPYC), summing to 5.5 h.", "phono3py and FourPhonon, phonon Boltzmann transport with three-phonon scattering and randomly sampled four-phonon processes, after a fit of force constants to given forces (18 atoms, 405 three-phonon q-points): 11 min on 16 vCPUs (Intel Xeon).", "Together these used 91 vCPU-hours."]}}